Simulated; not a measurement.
{"formula": "Y6SeO12", "space_group": "R-3", "property": "Seebeck coefficient against doping and temperature", "of": {"carriers": "electrons"}, "method": {"name": "Boltzmann equation at a constant relaxation time, on HSE06's bands with spin–orbit coupling, as our own script fitted them to its levels and r²SCAN's", "program": "The DFT code and BoltzTraP2 26.3.1", "known_error": "In our only tests with gaps over 1 eV in r²SCAN, on three oxides and TiCoSb, whose gaps reach 2.2 eV, it fell short of all 14 measured coefficients, typically by a third."}, "notes": ["BoltzTraP2 interpolated the bands from 156 k-points that symmetry leaves distinct, and misses further points near the edges by about 2 meV.", "Each mass is that of one parabolic band with as many electrons and the same conductivity or Seebeck coefficient.", "The values without an axis are for grains of all orientations side by side.", "While one sign of carrier conducts, the coefficient depends on how the relaxation time changes with energy, and not on its length. The second set of values has scattering in proportion to the density of states, which in doped crystals missed measurements by more, nearly always falling short, and sometimes had the wrong sign.", "The highest power factor is sought among the dopings of 10¹⁷ to 10²¹ per cm³ that give the coefficient the carriers' own sign, and leave the Fermi level within 0.5 eV of the gap.", "Doping only moves the Fermi level in the static crystal's bands, which is crude at 10²¹ per cm³. Phonon drag and polarons are left out, and whether the crystal can be so doped or so heated isn't calculated.", "The remaining notes are on the crystal's structure and ground state.", "The gap in r²SCAN is typically 20 to 30% too narrow, by our tests."], "structure": {"cell": {"a": 9.664, "c": 9.29}, "sites": [["Y", "18f", 0.045, 0.2554, 0.6456], ["Se", "3a", 0, 0, 0], ["O", "18f", 0.0337, 0.2266, 0.4033], ["O", "18f", 0.0436, 0.1772, 0.8925]], "relaxed_in": "r²SCAN", "starting_structure": "a guess, made by putting other elements into another crystal's structure, and relaxing or resizing it with learned potentials"}, "values": {"net_doping_per_cm3": [1e+18, 1e+19, 1e+20, 1e+21], "seebeck_coefficient_microvolt_per_K": {"300 K": [-488, -293, -122, -35], "600 K": [-585, -388, -200, -67], "900 K": [-642, -444, -252, -92]}, "seebeck_coefficient_with_scattering_by_density_of_states_microvolt_per_K": {"300 K": [-431, -238, -78, -1], "600 K": [-522, -326, -141, -14], "900 K": [-576, -378, -186, -34]}, "seebeck_coefficient_by_axis_microvolt_per_K": {"a": {"300 K": [-490, -295, -124, -34], "600 K": [-586, -389, -201, -65], "900 K": [-642, -444, -252, -89]}, "c": {"300 K": [-483, -288, -118, -39], "600 K": [-581, -384, -198, -75], "900 K": [-643, -445, -254, -101]}}, "conductivity_over_relaxation_time_1e18_per_ohm_m_s": {"300 K": [0.028, 0.28, 2.6, 18], "600 K": [0.025, 0.25, 2.4, 17], "900 K": [0.022, 0.22, 2.1, 16]}, "conductivity_over_relaxation_time_by_axis_1e18_per_ohm_m_s": {"a": {"300 K": [0.032, 0.32, 3.0, 22], "600 K": [0.029, 0.29, 2.8, 20], "900 K": [0.026, 0.25, 2.5, 18]}, "c": {"300 K": [0.02, 0.19, 1.8, 12], "600 K": [0.017, 0.17, 1.6, 12], "900 K": [0.015, 0.14, 1.4, 11]}}, "fermi_level_above_the_conduction_band_bottom_eV": {"300 K": [-0.08, -0.02, 0.07, 0.29], "600 K": [-0.22, -0.1, 0.04, 0.28], "900 K": [-0.39, -0.21, -0.02, 0.26]}, "conductivity_mass_in_electron_masses": {"300 K": [1.0, 1.0, 1.1, 1.5], "600 K": [1.1, 1.1, 1.2, 1.6], "900 K": [1.3, 1.3, 1.3, 1.8]}, "seebeck_mass_in_electron_masses": {"300 K": [0.96, 0.96, 0.99, 1.2], "600 K": [1.0, 1.0, 1.0, 1.1], "900 K": [1.1, 1.1, 1.1, 1.1]}, "highest_power_factor_over_relaxation_time_1e10_W_per_m_K2_s": {"300 K": 3.9, "600 K": 10, "900 K": 17}, "doping_at_that_power_factor_per_cm3": {"300 K": 8e+19, "600 K": 2e+20, "900 K": 4e+20}, "seebeck_coefficient_at_that_power_factor_microvolt_per_K": {"300 K": -137, "600 K": -139, "900 K": -155}, "gap_of_these_bands_eV": 3.92}, "ground_state": {"method": "r²SCAN", "program": "dft", "energy_above_hull_meV_per_atom": 8, "magnetic_order": "none"}, "notes_on_the_results": {"notes": ["The bands are r²SCAN's, corrected by a fit to HSE06's own levels at 36 k-points. Near the edges the fit misses a point that is left out of it by about 3 meV, on average.", "The bands have a gap of 3.92 eV, against a gap of 2.76 eV in r²SCAN with spin–orbit coupling.", "Within 0.3 eV of their bottom, the conduction bands have minima at Γ (one valley)."]}, "run_times": {"this_property": ["r²SCAN+SOC single point with band energies, 5 runs (19 atoms, 54 k-points): from 12 s (bands at 26 k-points) to 53 s (bands at 69 k-points) on 16 vCPUs, summing to 2.7 min.", "Gaussian-process model of a hybrid's correction to the bands, 3 runs: 1 s each on 4 vCPUs (AMD EPYC), summing to 3 s.", "HSE06+SOC single point with band energies, 4 runs (19 atoms, 3×3×3 k-mesh, light settings): from 90 s to 2.9 min (both of those: bands at 9 k-points) on 32 vCPUs (Intel Xeon), summing to 8.4 min.", "BoltzTraP2, band interpolation and Boltzmann transport (19 atoms, 13 bands, 156 irreducible k-points): 4 s on 4 vCPUs (AMD EPYC).", "BoltzTraP2, band interpolation and search for valleys (19 atoms, 13 bands, 156 irreducible k-points): 2 s on 4 vCPUs (AMD EPYC).", "Together these used 5.2 vCPU-hours."]}}